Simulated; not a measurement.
{"formula": "LaYNi2P2", "space_group": "P-3m1", "property": "orbital make-up of the electronic states", "method": {"name": "r²SCAN, with Löwdin's projections of the states", "program": "our DFT code", "known_error": "In our tests on 61 crystals, our DFT code and VASP agreed within 0.05 eV on a centre and 1 point on a share nine times in ten, but another choice of orbitals often changes a share by 10 to 60% of itself, and typically moves a centre by 0.1 eV, or by 0.3 for an early metal's d and 0.7 for a metal's p."}, "notes": ["Our DFT code projects the states on free atoms' orbitals, made orthogonal by Löwdin's method, and our own script averages over energy, so counts and shares are approximate.", "A shell's centre is the mean energy of the middle 80% of its filled states, over all its element's atoms, and its marks are the means around their 10% and 90% points. Its count includes its share of the bonds, so a formally empty shell has one too.", "Energies are from the Fermi level, and states are counted down to −12 eV, or −17 for La 5d, Y 4d and P 3p. A shell may have gaps between its marks, so its centre is a mean and needn't be a level. Weight in a distant band can pull a mark far out, and the centre too.", "Densities of states are of both spins, and are converged to about 5%, except beside narrow peaks and in dips. Those at the Fermi level are averaged over about 0.1 eV, so beside a steep edge they take in its tail.", "The rest of the states lies in shells that aren't named, such as most elements' outer s, or in no orbital, as between the atoms. Most metals' empty p shells aren't projected on, so their neighbours' counts and shares take in part of that weight.", "The d shells of La and Y are wide enough to take in part of the neighbours' states, so their weight in the filled states and at the Fermi level can be too high.", "The f shell of La is empty in the free atom, so its count is mixed in from other states, and its weight in the filled states and at the Fermi level depends much on the projection."], "structure": {"cell": {"a": 3.933, "c": 8.027}, "sites": [["La", "1a", 0, 0, 0], ["Y", "1b", 0, 0, 0.5], ["Ni", "2d", "1/3", "2/3", 0.2581], ["P", "2d", "1/3", "2/3", 0.7337]], "relaxed_in": "r²SCAN", "starting_structure": "a calculated one from the Alexandria database"}, "values": {"filled_shells": {"La 5d": {"electrons_per_atom": 2.2, "centre_eV": null, "lower_mark_eV": null, "upper_mark_eV": -0.5}, "La 4f": {"electrons_per_atom": 0.2, "centre_eV": -2.0, "lower_mark_eV": -5.2, "upper_mark_eV": -0.5}, "Y 4d": {"electrons_per_atom": 2.1, "centre_eV": null, "lower_mark_eV": null, "upper_mark_eV": -0.6}, "Ni 3d": {"electrons_per_atom": 8.9, "centre_eV": -1.98, "lower_mark_eV": -3.8, "upper_mark_eV": -0.9}, "P 3p": {"electrons_per_atom": 3.9, "centre_eV": -3.75, "lower_mark_eV": -5.4, "upper_mark_eV": -1.0}}, "states_at_the_fermi_level_per_eV_per_atom": 0.45, "mean_states_per_eV_per_atom_in_ranges_from_the_fermi_level": {"−1.5 to 0 eV": 0.85, "−0.3 to 0 eV": 0.42, "0 to 0.3 eV": 0.5, "0 to 1.5 eV": 0.43}, "shares_at_the_fermi_level_percent": {"La 5d": 31, "Ni 3d": 28, "Y 4d": 16, "P 3p": 13, "La 4f": 2, "the rest": 10}, "states_at_the_fermi_level_per_eV_per_atom_of_its_element": {"La 5d": 0.83, "La 4f": 0.053, "Y 4d": 0.44, "Ni 3d": 0.38, "P 3p": 0.18}}, "ground_state": {"method": "r²SCAN", "program": "our DFT code", "energy_above_hull_meV_per_atom": 3, "magnetic_order": "none"}, "notes_on_the_results": {"notes": ["Part of La 5d lies far down, among the s bands, which pull its lower mark down to −8.4 eV, and can pull its centre too, which comes out at −2.78 eV, so neither is given as a value.", "Part of Y 4d lies far down, among the s bands, which pull its lower mark down to −8.8 eV, and can pull its centre too, which comes out at −3.08 eV, so neither is given as a value.", "Within 1.5 eV of the Fermi level the density of states, per eV and atom and averaged over about 0.1 eV, is highest (1.43) at −1.45 eV. It stays above half of that from −2.48 to −0.58 eV, which reaches beyond those 1.5 eV. Within 1.5 eV of the Fermi level it is lowest (0.12) at the upper end of that range."]}, "run_times": {"this_property": ["Our DFT code, r²SCAN single point with density of states (6 atoms, 500 k-points, 2,888-point k-mesh for the density of states): 34 s on 4 vCPUs (AMD EPYC)."]}}